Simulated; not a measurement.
{"formula": "BaAu2Te2", "space_group": "I4_1/amd", "property": "Mössbauer parameters", "of": {"nucleus": "197Au"}, "method": {"name": "r²SCAN+rVV10", "program": "dft", "known_error": "Those of linear gold(I) were 11 to 38% too small, and those of square-planar gold(III) up to 1.9 mm/s off, most of all where the measured one is near zero."}, "notes": ["Spin–orbit coupling is left out, which can move the gradients at and beside Au and Te. In our tests it moved some heavy elements' by next to nothing, and Bi's in Bi₂Se₃ by over half.", "The remaining notes are on the crystal's structure and ground state.", "The gap in r²SCAN+rVV10 is typically 20 to 30% too narrow, by our tests."], "caution": "The crystal's structure or ground state is in some doubt; see the notes after the results.", "structure": {"origin_choice": 2, "cell": {"a": 6.929, "c": 14.36}, "sites": [["Ba", "4a", 0, 0.75, 0.125], ["Au", "8d", 0, 0, 0.5], ["Te", "8e", 0, 0.25, 0.1164]], "relaxed_in": "r²SCAN+rVV10", "starting_structure": "a guess, made by putting other elements into another crystal's structure, and relaxing or resizing it with learned potentials"}, "values": {"sites": {"Au": {"isomer_shift_mm_per_s": null, "quadrupole_splitting_mm_per_s": -4.61, "Vzz_1e21_V_per_m2": -43.3, "asymmetry": 0.14, "Vzz_axis": "towards a neighbouring Te"}}}, "ground_state": {"method": "r²SCAN+rVV10", "program": "dft", "energy_above_hull_meV_per_atom": 101, "magnetic_order": "none"}, "notes_on_the_results": {"notes": ["The parameters are for atoms at rest. Velocities are for the γ ray of 77.3 keV. The splitting has the sign of eQVzz, for the ground level's tabulated quadrupole moment Q of +547 mb (Stone, IAEA, INDC(NDS)-0833, 2021).", "At Au the isomer shift comes out as +2.02 mm/s.", "By Löwdin's projections in the DFT code, Au's d orbitals hold 9.78 electrons, and dxy + dx²−y² − (dxz + dyz)/2 − dz² is +0.16, with z along the axis of Vzz. These counts move charge from anions to cations, so they compare only between sites with like neighbours, and to about 0.03 electron. A positive imbalance makes Vzz more positive, but uneven p orbitals, which aren't counted, often outweigh it.", "The isomer shift is against a source in Pt, from the density at the nucleus by a straight line that is fitted to the measured shifts of 12 sites. It misses those by nearly a fifth of their range, so the shift isn't given as a value.", "The remaining notes are on the crystal's structure and ground state.", "Another structure of this formula, one built by analogy with a form of BaAg₂Te₂, in space group Pnma, lies 49 meV per atom below the crystal."]}, "run_times": {"this_property": ["r²SCAN+rVV10 single point with electric field gradients (10 atoms, 147 k-points): 29 s on 4 vCPUs (Intel Xeon).", "r²SCAN+rVV10 single point (10 atoms, 147 k-points): 22 s on 4 vCPUs (AMD EPYC).", "Together these used 3.4 vCPU-minutes."]}}